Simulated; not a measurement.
{"formula": "C20H10Cl2N2O2", "space_group": "P-1", "property": "spin–orbit splittings at the band edges", "method": {"name": "r²SCAN with spin–orbit coupling", "program": "dft", "known_error": "In our tests on 11 semiconductors with no atom heavier than tellurium, r²SCAN's split-off energies were typically 5% under the measured ones (in Carrier and Wei, arXiv:cond-mat/0403409), while its gaps are usually too narrow, and its spin splittings have had only one test against measurement (Sakano et al., arXiv:1205.3005)."}, "notes": ["The bands, and so the gap, were made self-consistent with spin–orbit coupling, with no atom moved.", "The crystal has an inversion, which with time reversal keeps every level twofold, so no band's spins are split.", "Coordinates of k are in the reciprocal axes of the conventional cell."], "caution": "The crystal's structure or ground state is in some doubt; see the notes after the results.", "values": {"r²SCAN_gap_without_the_coupling_eV": 1.42, "r²SCAN_gap_with_the_coupling_eV": 1.42, "valence_top_at": "zone-boundary point k = (0.5, 0, 0)", "conduction_bottom_at": "zone-boundary point k = (0, 0.5, 0)", "valence_spin_splitting_meV": 0, "valence_spin_splitting_coefficient_α_eV_Å": 0, "conduction_spin_splitting_meV": 0, "conduction_spin_splitting_coefficient_α_eV_Å": 0}, "structure": {"cell": {"a": 3.719, "b": 6.311, "c": 15.644, "alpha": 94.48, "beta": 90.81, "gamma": 99.06}, "sites": [["C", "2i", 0.0322, 0.3788, 0.0703], ["C", "2i", 0.0686, 0.2527, 0.1435], ["C", "2i", 0.1576, 0.7167, 0.0036], ["C", "2i", 0.1942, 0.599, 0.0738], ["C", "2i", 0.302, 0.4205, 0.643], ["C", "2i", 0.2882, 0.3639, 0.2157], ["C", "2i", 0.3608, 0.31, 0.7128], ["C", "2i", 0.3536, 0.2533, 0.2873], ["C", "2i", 0.4432, 0.6407, 0.644], ["C", "2i", 0.4379, 0.5839, 0.215], ["H", "2i", 0.146, 0.3399, 0.5876], ["H", "2i", 0.2519, 0.1405, 0.7137], ["H", "2i", 0.2426, 0.0841, 0.2865], ["H", "2i", 0.2725, 0.8857, 0.0061], ["H", "2i", 0.5214, 0.8471, 0.1444], ["O", "2i", 0.0781, 0.9388, 0.8564], ["N", "2i", 0.3853, 0.6936, 0.1458], ["Cl", "2i", 0.3554, 0.7811, 0.5569]], "relaxed_in": "r²SCAN+rVV10", "starting_structure": "a measured one from the Crystallography Open Database"}, "ground_state": {"method": "r²SCAN+rVV10", "program": "dft", "energy_above_hull_meV_per_atom": 247, "magnetic_order": "none"}, "notes_on_the_results": {"notes": ["Without the coupling, neither edge is a threefold level that lies clear of the other bands, so no split-off energy is given.", "The remaining notes are on the crystal's structure and ground state.", "In our tests on crystals of molecules, so narrow a gap in r²SCAN+rVV10 was typically 25 to 40% narrower than HSE06's, which may itself be too narrow."]}, "run_times": {"this_property": ["r²SCAN single point, 2 runs (36 atoms): 10 s (30 k-points) and 22 s (120 k-points) on 16 vCPUs (Intel Xeon).", "r²SCAN single point with band energies, 2 runs (36 atoms, 30 k-points): 11 s (bands at 21 k-points) and 14 s (bands at 85 k-points) on 16 vCPUs (Intel Xeon).", "r²SCAN+SOC single point with band energies (36 atoms, 30 k-points, with a search for the band edges over many further k-points): 25 s on 16 vCPUs (Intel Xeon).", "Together these used 22 vCPU-minutes."]}}